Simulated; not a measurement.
{"formula": "MoPt3", "space_group": "I4/mmm", "property": "electric field gradients and quadrupole couplings", "method": {"name": "r²SCAN", "program": "dft", "known_error": "These runs use the DFT code's usual PAW data, as the ground state did."}, "notes": ["The gradients are for atoms at rest. Vzz is the tensor's principal value of largest size. A coupling is the size of eQVzz/h, for the isotope's tabulated quadrupole moment Q (Stone, IAEA, INDC(NDS)-0833, 2021). A site's number counts its element's sites in the structure's order.", "Spin–orbit coupling is left out, which can move the gradients at and beside Pt. In our tests it moved some heavy elements' by next to nothing, and Bi's in Bi₂Se₃ by over half.", "The gradients are those of the magnetic state, whose order, uneven filling of the orbitals or slight distortion can give a site a gradient or an asymmetry that the structure's symmetry forbids. Where it makes a site's atoms differ, the largest is given. An NQR line leaves out the hyperfine field of that order, which would split it."], "caution": "Some of these results are doubtful; see the notes after them.", "values": {"sites": {"Mo": {"Vzz_1e21_V_per_m2": 2.0, "asymmetry": 0.0, "isotope": "95Mo", "quadrupole_coupling_size_MHz": 1.06, "highest_NQR_line_MHz": 0.319}, "Pt1": {"Vzz_1e21_V_per_m2": -4.65, "asymmetry": 0.0, "Vzz_axis": "along c"}, "Pt2": {"Vzz_1e21_V_per_m2": -2.76, "asymmetry": 0.0, "Vzz_axis": "along c"}}}, "structure": {"cell": {"a": 3.891, "c": 8.02}, "sites": [["Mo", "2a", 0, 0, 0], ["Pt", "2b", 0, 0, 0.5], ["Pt", "4d", 0, 0.5, 0.25]], "relaxed_in": "r²SCAN", "starting_structure": "a calculated one from the Alexandria database"}, "ground_state": {"method": "r²SCAN", "program": "dft", "energy_above_hull_meV_per_atom": 34, "magnetic_order": "ferromagnetic"}, "notes_on_the_results": {"notes": ["By Löwdin's projections in the DFT code, Pt1's d orbitals hold 8.93 electrons, and dxy + dx²−y² − (dxz + dyz)/2 − dz² is −0.08, with z along the axis of Vzz; Pt2's d orbitals hold 8.88 electrons, and dxy + dx²−y² − (dxz + dyz)/2 − dz² is 0.00, with z along the axis of Vzz. These counts move charge from anions to cations, so they compare only between sites with like neighbours, and to about 0.03 electron. A positive imbalance makes Vzz more positive, but uneven p orbitals, which aren't counted, often outweigh it.", "The gradient at Pt1 and Pt2 is what is left of large parts that cancel.", "At Mo, a coarser mesh of k-points may change the gradient by up to a quarter, or by 0.04 × 10²¹ V/m² where it is small.", "We haven't compared a gradient at Pt1 and Pt2 with measurement, so the known error doesn't cover it.", "The remaining notes are on the crystal's structure and ground state.", "Another structure of this formula, one built by analogy with a form of MoNi₃, in space group Pmmn, lies 16 meV per atom below the crystal.", "DFT often gives a metal weak moments that the real one lacks, so this one's may not be real."]}, "run_times": {"this_property": ["r²SCAN single point with electric field gradients (4 atoms, 16,000 k-points, spin-polarised): 1.8 min on 16 vCPUs (Intel Xeon).", "r²SCAN single point with electric field gradients on a coarser k-mesh as a check (4 atoms, 6,615 k-points, spin-polarised): 1.7 min on 4 vCPUs (Intel Xeon).", "r²SCAN single point (4 atoms, 3,456 k-points, spin-polarised): 69 s on 4 vCPUs (Intel Xeon).", "Together these used 40 vCPU-minutes."]}}